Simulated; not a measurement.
{"formula": "Fe10OF19", "space_group": "Amm2", "property": "effective masses", "method": {"name": "r²SCAN+U without spin–orbit coupling or phonons, as the bare bands' conductivity masses, averaged over each edge's carriers at 300 K", "program": "The DFT code and BoltzTraP2 26.3.1"}, "notes": ["A carrier's mass is the harmonic mean over directions.", "The distance to the next band is the least at one k-point, among the states within 0.1 eV of the edge.", "A density-of-states mass is that of one band with both spins which would hold as many carriers.", "The moments are held in their order, which a real crystal may have lost at 300 K. Another order, even of nearly the same energy, can halve or double a heavy mass.", "Values are capped at 50 mₑ. A heavier mass is only rough, and the interpolation's noise can make it far too light.", "The calculated cell is nearly 5 copies of a smaller one. That folds the bands, so the next band can be the same one, brought from another wavevector.", "These masses can depend strongly on the U, and with the same U two codes differed by a quarter in one of our tests. Real carriers in such a crystal may hop as small polarons, which are left out.", "The remaining notes are on the crystal's structure and ground state.", "In our tests on five chlorides and bromides, the gap in r²SCAN with a U was up to 1.5 eV too narrow. We have tested no fluoride, whose gap may be several eV too narrow.", "r²SCAN+U can choose the wrong magnetic order, or give one to a crystal that really has none."], "caution": "Some of these results are doubtful; see the notes after them.", "values": {"electron_mass_mₑ": 8.4, "electron_masses_by_direction_mₑ": {"along a": 2.8, "along b": "over 50", "along c": "over 50"}, "electron_density_of_states_mass_mₑ": 5.8, "effective_density_of_conduction_states_at_300_K_per_cm3": 3.5e+20, "distance_to_the_next_conduction_band_of_its_spin_eV": 0.0, "distance_to_the_conduction_bottom_of_the_other_spin_eV": 2.23, "hole_mass_mₑ": 24, "hole_masses_by_direction_mₑ": {"along a": 8.3, "along b": "over 50", "along c": "over 50"}, "hole_density_of_states_mass_mₑ": 8.0, "effective_density_of_valence_states_at_300_K_per_cm3": 5.6e+20, "distance_to_the_next_valence_band_of_its_spin_eV": 0.12, "distance_to_the_valence_top_of_the_other_spin_eV": 0.11}, "structure": {"cell": {"a": 3.253, "b": 6.693, "c": 33.291}, "sites": [["Fe", "2a", 0, 0, 0], ["Fe", "2a", 0, 0, 0.1952], ["Fe", "2a", 0, 0, 0.3966], ["Fe", "2a", 0, 0, 0.5975], ["Fe", "2a", 0, 0, 0.798], ["Fe", "2b", 0.5, 0, 0.0895], ["Fe", "2b", 0.5, 0, 0.2961], ["Fe", "2b", 0.5, 0, 0.4967], ["Fe", "2b", 0.5, 0, 0.6976], ["Fe", "2b", 0.5, 0, 0.8989], ["O", "2a", 0, 0, 0.0587], ["F", "2a", 0, 0, 0.1346], ["F", "2a", 0, 0, 0.2553], ["F", "2a", 0, 0, 0.3365], ["F", "2a", 0, 0, 0.4566], ["F", "2a", 0, 0, 0.5383], ["F", "2a", 0, 0, 0.6569], ["F", "2a", 0, 0, 0.7376], ["F", "2a", 0, 0, 0.8578], ["F", "2a", 0, 0, 0.9392], ["F", "4e", 0.5, 0.201, 0.1957], ["F", "4e", 0.5, 0.2013, 0.397], ["F", "4e", 0.5, 0.2014, 0.7967], ["F", "4e", 0.5, 0.204, 0.997], ["F", "4e", 0.5, 0.2068, 0.5988]], "relaxed_in": "r²SCAN+U (U = 2.5 eV on Fe)", "starting_structure": "a calculated one from the Materials Project"}, "ground_state": {"method": "r²SCAN+U", "program": "dft", "energy_above_hull_meV_per_atom": 10, "magnetic_order": "ferrimagnetic"}, "notes_on_the_results": {"notes": ["Electrons: 2.84 mₑ along a, 180 along b and over 15000 along c, with a harmonic mean of 8.37. Their density-of-states mass, that of one band with both spins which would hold as many carriers as all their valleys do, is 5.84 mₑ. At the edge's own wavevector, the next band of its spin lies 0.09 eV higher. Among the states within 0.1 eV of the edge, that vertical distance falls to zero. The other spin's edge lies about 2.23 eV higher.", "Holes: 8.29 mₑ along a, 280 along b and over 100000 along c, with a harmonic mean of 24.2. Their density-of-states mass, that of one band with both spins which would hold as many carriers as all their valleys do, is 7.96 mₑ. At the edge's own wavevector, the next band of its spin lies 0.14 eV lower. Among the states within 0.1 eV of the edge, that vertical distance falls to about 0.12 eV. The other spin's edge lies about 0.11 eV lower.", "The gap of these bands, 0.47 eV, is well under HSE06's, 0.96, but HSE06 can overstate the gaps of such compounds, so either may be the nearer.", "The real crystal may be a metal, without these band edges."], "on_the_method": {"known_error": "We have no test on magnets or on bands as narrow as its electrons' and holes', whose masses depend strongly on the functional and the U, and whose real carriers often hop as small polarons."}}, "run_times": {"this_property": ["r²SCAN+U single point with band energies, 5 runs (30 atoms, 120 k-points, spin-polarised): from 30 s (bands at 2 k-points) to 4.0 min (bands at 320 k-points) on 16 vCPUs (AMD EPYC), summing to 9.9 min.", "BoltzTraP2, band interpolation and Boltzmann transport (30 atoms, 10 bands, 97 irreducible k-points): 6 s on 4 vCPUs (Intel Xeon).", "Together these used 2.6 vCPU-hours."]}}